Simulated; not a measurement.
{"material": "amorphous SiO₂/largely crystalline HfO₂ with an oxide layer of 75% Pa and 25% Nb", "family": "dipole layers between amorphous silica and largely crystalline hafnia", "design": {"dopant": "Nb", "codopant": "Pa", "share": 75}, "added_cations_1e14_per_cm2": {"Nb": 1.81, "Pa": 5.44}, "method": "Learned potentials made this structure. NEP89 quenched the two films, and PET-MAD relaxed them, and then, with every mass set to 25 u, melted the middle of the stack at 5000 K, held it at 3200 K for 4.5 ps, cooled it to 1400 K in 9 ps and then to 100 K, and relaxed it. r²SCAN at 500 eV (PAW, Γ point, dipole correction) then relaxed it for up to 12 steps, towards 0.12 eV/Å. Atoms tagged 0 stayed where the potentials put them, and those tagged 2 moved as one body. The undoped stacks' and crystalline oxides' values were calculated beforehand in the DFT code, with the same PAW files. A threshold shift is the vacuum step of a blank, which is the same stack with a layer of HfO₂, less this stack's.", "check_against_measurements": "This method missed its check: for six elements, differences between mean shifts were 0.32 V off, where 0.25 was allowed and predicting no change gives 0.44. That supports a large change's direction, and not its size. The other quantities are unchecked. No measured shift was compared for Nb. No measured shift was compared for Pa.", "limits": "There is no silicon channel, gate metal or fixed charge, and the layer was put at the interface by hand. The potentials have no explicit long-range electrostatics. PET-MAD's energies favour large dipoles more than r²SCAN's do, so it probably exaggerates differences between layers. The slab's free faces can set its gap. The melt's height is fixed by an assumed volume for each oxide, which the added thickness mostly repeats.", "note": "This is one small glass. Its step scatters from glass to glass by 0.6 to 1.2 V, depending on the layer, so only the mean of many is a prediction. A state's shares are as the DFT code divides it among the atoms, and another division would give other shares.", "zero_of_the_shifts": "The blank only adds HfO₂ to HfO₂, which should shift nothing, yet its vacuum step lies 0.26 ± 0.05 V from that of the stack with no layer, for an unknown cause. So the zero of these shifts is unsure by about that much, and those from the blank were mostly more negative than the measured ones. This layer's mean shift is negative from the blank and positive from the stack with no layer, so the calculation doesn't show which way it moves a threshold.", "threshold_shift_of_all_cells_V": {"mean": -0.155, "standard_error": 0.06, "cells": 128, "mean_from_the_stack_with_no_layer": 0.11}, "r2SCAN": {"vacuum_step_hafnia_less_silica_eV": -0.89, "slab_gap_eV": 2.572, "highest_filled_state_shares": {"Si": 0.0, "O": 0.94, "Hf": 0.06, "Nb": 0.0, "Pa": 0.0}, "lowest_empty_state_shares": {"Si": 0.0, "O": 0.13, "Hf": 0.01, "Nb": 0.02, "Pa": 0.84}, "threshold_shift_V": -1.022, "largest_force_left_eV_per_angstrom": 0.101, "dopants": {"Nb": {"effective_coordination_number": 5.19, "oxygen_bond_angstrom": 1.946, "share_of_its_oxygens_on_Si": 0.0, "share_of_its_oxygens_on_Hf": 0.82}, "Pa": {"effective_coordination_number": 5.77, "oxygen_bond_angstrom": 2.193, "share_of_its_oxygens_on_Si": 0.45, "share_of_its_oxygens_on_Hf": 0.45}}, "Si_O_Si_bridges": 42, "oxygens_on_one_Si": 13, "O_O_bonds": 0}, "structure_from_the_learned_potentials": {"cell_angstrom": [10.5, 10.5, 30.0], "elements": "Si Si O O O O Si Si O Si Si Si O O Si O O O O O Si Si Si O Si Si O O Si Si O Si O O O O O Si Si O O O O O O O O O O O Si O Si O O O Si O O O Si O O O O O O O O Si Si O O O O O O O O Hf Hf O Hf Hf O O Hf O O Hf Hf O O O Hf O O O O O O O Hf O O Hf Hf Hf Hf O O Hf Hf O O O Hf Hf O O O O O O Hf O O Hf Hf O O O O Hf O O Hf O O O Hf O Hf O Nb Pa Pa O O O O O Pa O O Pa O O O O O O O O O Pa O O Pa O Nb O", "tags": "0101000101110111110101010110000011101111000110111011010110100001100110101222221122222221122112121212111111122221122122211121221212122111112211111111111111111111111111111111", "positions_angstrom": [[0.085, 1.847, 6.374], [1.076, 8.185, 9.441], [5.733, 1.923, 9.037], [1.121, 4.508, 11.998], [9.48, 2.924, 5.743], [9.494, 8.159, 6.314], [8.336, 3.964, 6.37], [0.278, 1.955, 13.384], [6.788, 7.422, 6.084], [1.628, 4.53, 13.563], [5.732, 2.918, 10.506], [3.924, 3.866, 15.176], [6.843, 3.628, 5.795], [6.028, 8.158, 12.086], [5.359, 9.04, 10.906], [9.909, 2.543, 12.175], [3.493, 7.285, 16.378], [4.972, 10.247, 16.349], [8.656, 5.58, 6.266], [7.867, 6.002, 17.144], [0.212, 9.227, 6.665], [10.171, 3.972, 11.487], [4.4, 2.756, 8.642], [6.851, 5.961, 12.939], [8.275, 7.118, 6.746], [8.775, 7.69, 9.779], [1.439, 8.988, 10.778], [4.267, 8.167, 5.303], [3.259, 9.254, 6.053], [3.869, 7.798, 8.421], [1.657, 8.867, 5.942], [5.261, 3.991, 6.056], [5.791, 2.042, 11.841], [7.843, 6.763, 10.705], [7.979, 8.459, 13.83], [4.216, 2.88, 5.431], [4.122, 9.869, 11.549], [6.899, 1.584, 12.939], [6.54, 7.64, 13.58], [4.172, 3.384, 10.133], [1.594, 2.156, 5.825], [10.28, 0.24, 6.178], [2.362, 7.375, 8.849], [4.799, 8.056, 9.725], [0.99, 3.162, 14.249], [8.092, 7.309, 8.366], [8.514, 1.453, 9.61], [9.842, 1.321, 14.545], [6.698, 4.246, 10.748], [3.715, 9.208, 7.624], [7.527, 5.44, 11.537], [8.803, 9.276, 10.213], [5.203, 6.975, 5.982], [6.435, 10.09, 10.247], [8.313, 3.641, 7.95], [6.208, 0.608, 14.059], [7.948, 0.152, 10.497], [0.012, 2.103, 7.976], [10.323, 7.188, 9.78], [4.516, 6.73, 7.422], [3.172, 1.799, 6.102], [5.078, 5.465, 5.356], [3.427, 1.845, 7.713], [1.021, 5.833, 14.268], [10.009, 3.755, 9.903], [3.462, 0.288, 5.546], [4.916, 3.97, 7.669], [7.962, 0.653, 12.082], [7.443, 2.888, 13.715], [9.313, 2.744, 8.844], [5.035, 10.193, 14.71], [0.502, 9.185, 8.284], [9.396, 5.032, 18.839], [4.33, 4.204, 22.884], [1.854, 2.449, 24.642], [4.663, 5.954, 24.696], [9.912, 2.446, 24.697], [1.854, 5.951, 24.643], [8.976, 4.911, 12.048], [7.805, 9.396, 19.435], [3.22, 9.45, 23.169], [7.103, 9.452, 24.641], [5.808, 7.7, 24.271], [0.556, 4.196, 24.272], [4.33, 0.702, 22.885], [1.802, 7.701, 22.683], [0.555, 7.697, 24.27], [8.604, 2.586, 17.718], [9.048, 0.609, 19.28], [0.558, 0.697, 24.272], [8.471, 9.45, 23.169], [5.176, 6.024, 17.876], [3.199, 6.459, 20.879], [9.582, 0.698, 22.884], [2.16, 2.549, 19.395], [7.053, 7.697, 22.684], [2.753, 7.809, 13.545], [1.854, 9.449, 24.642], [6.554, 0.586, 18.917], [7.104, 5.952, 24.643], [1.528, 2.179, 17.204], [6.677, 3.868, 19.175], [5.086, 3.886, 20.649], [1.387, 4.432, 19.286], [3.502, 2.336, 21.01], [1.315, 7.289, 20.776], [10.109, 4.295, 20.602], [3.219, 5.953, 23.169], [5.805, 0.7, 24.271], [4.662, 9.45, 24.696], [7.1, 2.449, 24.641], [10.144, 2.23, 16.438], [3.174, 0.838, 16.595], [9.913, 5.948, 24.694], [1.803, 4.2, 22.686], [6.089, 9.496, 20.772], [8.469, 2.447, 23.17], [8.47, 5.948, 23.169], [4.66, 2.453, 24.697], [2.095, 9.67, 16.959], [1.312, 0.69, 19.311], [0.617, 2.49, 20.779], [9.58, 4.196, 22.885], [6.037, 2.15, 20.775], [3.22, 2.452, 23.169], [7.052, 0.699, 22.685], [8.633, 2.634, 20.889], [5.805, 4.201, 24.272], [7.36, 5.751, 19.357], [7.05, 4.201, 22.686], [6.663, 7.678, 19.211], [1.803, 0.702, 22.684], [9.581, 7.699, 22.882], [4.984, 7.788, 20.582], [3.504, 9.491, 20.964], [0.863, 9.218, 20.565], [4.899, 0.568, 20.369], [0.289, 5.88, 21.441], [4.331, 7.702, 22.882], [9.912, 9.447, 24.696], [10.401, 0.486, 20.763], [3.894, 3.848, 19.046], [2.366, 9.492, 18.98], [8.794, 9.534, 21.121], [7.681, 2.118, 19.298], [2.288, 9.637, 12.636], [5.619, 7.864, 16.898], [9.727, 0.236, 16.726], [0.532, 9.191, 14.195], [5.502, 4.242, 15.25], [3.097, 4.594, 16.359], [5.673, 5.825, 20.664], [7.495, 4.67, 15.008], [3.237, 4.379, 13.775], [8.365, 5.613, 21.022], [8.996, 9.583, 15.256], [7.428, 9.027, 16.918], [5.402, 8.643, 14.425], [3.457, 10.486, 14.422], [0.941, 6.029, 17.01], [3.701, 0.85, 18.638], [4.269, 8.496, 18.782], [1.387, 1.036, 12.697], [3.839, 2.307, 15.47], [6.55, 6.768, 15.087], [2.99, 5.683, 18.105], [1.786, 7.525, 18.829], [9.285, 3.995, 15.605], [1.606, 7.586, 15.322], [9.262, 7.824, 18.841], [9.662, 6.536, 17.588], [9.867, 7.73, 16.019]]}, "structure_after_r2SCAN": {"cell_angstrom": [10.5, 10.5, 30.0], "elements": "Si Si O O O O Si Si O Si Si Si O O Si O O O O O Si Si Si O Si Si O O Si Si O Si O O O O O Si Si O O O O O O O O O O O Si O Si O O O Si O O O Si O O O O O O O O Si Si O O O O O O O O Hf Hf O Hf Hf O O Hf O O Hf Hf O O O Hf O O O O O O O Hf O O Hf Hf Hf Hf O O Hf Hf O O O Hf Hf O O O O O O Hf O O Hf Hf O O O O Hf O O Hf O O O Hf O Hf O Nb Pa Pa O O O O O Pa O O Pa O O O O O O O O O Pa O O Pa O Nb O", "tags": "0101000101110111110101010110000011101111000110111011010110100001100110101222221122222221122112121212111111122221122122211121221212122111112211111111111111111111111111111111", "positions_angstrom": [[0.085, 1.847, 6.374], [1.066, 8.155, 9.404], [5.733, 1.923, 9.037], [1.162, 4.18, 12.02], [9.48, 2.924, 5.743], [9.494, 8.159, 6.314], [8.336, 3.964, 6.37], [0.23, 1.615, 13.305], [6.788, 7.422, 6.084], [1.751, 4.092, 13.554], [5.732, 2.801, 10.513], [4.093, 3.396, 15.095], [6.843, 3.628, 5.795], [6.229, 8.046, 11.938], [5.448, 8.951, 10.858], [9.912, 2.277, 12.102], [3.679, 6.78, 16.245], [5.124, 9.768, 16.247], [8.656, 5.58, 6.266], [7.841, 5.488, 16.985], [0.212, 9.227, 6.665], [10.173, 3.758, 11.542], [4.4, 2.756, 8.642], [6.795, 5.773, 12.806], [8.275, 7.118, 6.746], [8.822, 7.583, 9.767], [1.424, 8.908, 10.768], [4.267, 8.167, 5.303], [3.259, 9.254, 6.053], [3.869, 7.798, 8.421], [1.657, 8.867, 5.942], [5.261, 3.991, 6.056], [5.783, 1.906, 11.84], [8.04, 6.519, 10.68], [8.126, 8.21, 13.654], [4.216, 2.88, 5.431], [4.217, 9.697, 11.606], [6.897, 1.335, 12.887], [6.67, 7.411, 13.425], [4.188, 3.341, 10.158], [1.594, 2.156, 5.825], [10.28, 0.24, 6.178], [2.362, 7.375, 8.849], [4.825, 7.988, 9.702], [0.971, 2.774, 14.229], [8.092, 7.309, 8.366], [8.53, 1.394, 9.559], [9.77, 0.958, 14.431], [6.796, 4.05, 10.708], [3.715, 9.208, 7.624], [7.6, 5.236, 11.496], [8.819, 9.164, 10.203], [5.203, 6.975, 5.982], [6.45, 10.03, 10.134], [8.313, 3.641, 7.95], [6.24, 0.276, 13.94], [7.973, 0.063, 10.403], [0.012, 2.103, 7.976], [10.368, 7.101, 9.704], [4.516, 6.73, 7.422], [3.172, 1.799, 6.102], [5.078, 5.465, 5.356], [3.427, 1.845, 7.713], [1.31, 5.444, 14.265], [9.957, 3.727, 9.952], [3.462, 0.288, 5.546], [4.916, 3.97, 7.669], [7.973, 0.496, 11.992], [7.48, 2.585, 13.727], [9.313, 2.744, 8.844], [5.132, 9.817, 14.618], [0.502, 9.185, 8.284], [9.505, 4.42, 18.576], [4.524, 3.553, 22.665], [2.048, 1.798, 24.422], [4.857, 5.303, 24.476], [10.107, 1.796, 24.477], [2.048, 5.3, 24.423], [8.975, 4.662, 12.201], [7.95, 8.789, 19.24], [3.414, 8.8, 22.949], [7.297, 8.801, 24.421], [6.002, 7.049, 24.051], [0.75, 3.545, 24.052], [4.524, 0.051, 22.665], [1.997, 7.05, 22.464], [0.75, 7.046, 24.051], [8.711, 2.006, 17.527], [9.164, -0.001, 19.067], [0.753, 0.046, 24.052], [8.665, 8.799, 22.949], [5.218, 5.548, 17.873], [3.354, 5.858, 20.599], [9.777, 0.047, 22.664], [2.311, 1.946, 19.272], [7.247, 7.046, 22.464], [2.82, 7.548, 13.526], [2.048, 8.798, 24.422], [6.669, -0.023, 18.758], [7.298, 5.301, 24.424], [1.666, 1.672, 16.996], [6.788, 3.247, 18.978], [5.26, 3.266, 20.493], [1.51, 3.819, 19.052], [3.686, 1.698, 20.833], [1.442, 6.721, 20.576], [10.255, 3.697, 20.375], [3.413, 5.302, 22.95], [6.0, 0.049, 24.052], [4.856, 8.799, 24.476], [7.295, 1.798, 24.421], [10.266, 1.847, 16.277], [3.291, 0.396, 16.484], [10.108, 5.297, 24.474], [1.997, 3.549, 22.466], [6.272, 8.858, 20.623], [8.664, 1.796, 22.95], [8.664, 5.297, 22.949], [4.854, 1.802, 24.477], [2.291, 9.13, 16.786], [1.413, 0.118, 19.067], [0.78, 1.889, 20.616], [9.774, 3.545, 22.665], [6.224, 1.538, 20.613], [3.414, 1.801, 22.949], [7.247, 0.048, 22.465], [8.805, 1.993, 20.674], [5.999, 3.55, 24.053], [7.48, 5.118, 19.159], [7.244, 3.55, 22.466], [6.837, 7.068, 19.024], [1.997, 0.051, 22.464], [9.775, 7.048, 22.662], [5.166, 7.161, 20.369], [3.679, 8.862, 20.762], [1.057, 8.658, 20.394], [5.091, -0.057, 20.224], [0.486, 5.245, 21.213], [4.526, 7.051, 22.663], [10.107, 8.796, 24.476], [10.531, -0.109, 20.548], [4.019, 3.272, 18.921], [2.552, 8.962, 18.845], [9.001, 8.893, 20.896], [7.806, 1.499, 19.118], [2.355, 9.344, 12.608], [5.762, 7.4, 16.791], [9.988, -0.2, 16.572], [0.705, 8.863, 14.242], [5.587, 4.034, 15.127], [3.177, 4.07, 16.237], [5.856, 5.203, 20.531], [7.6, 4.407, 14.89], [3.337, 3.748, 13.674], [8.546, 4.962, 20.795], [9.158, 9.148, 15.201], [7.618, 8.556, 16.887], [5.479, 8.273, 14.28], [3.549, 10.153, 14.374], [1.092, 5.582, 16.916], [3.826, 0.323, 18.506], [4.541, 8.087, 18.566], [1.357, 0.692, 12.679], [4.21, 1.857, 15.482], [6.811, 6.532, 14.974], [3.134, 5.088, 18.028], [2.059, 7.008, 18.666], [9.378, 3.747, 15.61], [1.79, 7.215, 15.34], [9.497, 7.19, 18.629], [9.771, 5.919, 17.343], [9.945, 7.19, 15.814]]}, "run_times": ["melt and quench of 2 cells with the learned potential PET-MAD, 64 runs (172 atoms): 2,257 to 5,533 s each on 4 vCPUs (AMD EPYC, Intel Xeon).", "r²SCAN relaxation, 128 runs (172 atoms): 308 to 2,374 s each on 16 vCPUs (AMD EPYC, Intel Xeon).", "HSE06 single point, 4 runs (172 atoms): 555 to 691 s each on 16 vCPUs (AMD EPYC)."]}